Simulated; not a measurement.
{"formula": "CrRh2Se4", "space_group": "C2/m", "property": "surface energy and work function", "of": {"face": "(2 0 -1)", "termination": "Se, with Rh at 0.29 Å, Se at 0.54 Å and Cr at 1.65 Å beneath it as cut"}, "method": {"name": "r²SCAN on a slab", "program": "dft", "known_error": "In our r²SCAN tests on four faces of Fe and Ni, work functions were 0.25 to 1.0 eV too low, and Fe's mean surface energy matched measurement; other magnets' are untested."}, "notes": ["The slab was started in the crystal's magnetic order, and no other was tried at the face.", "The surface stress is rough: in our test on one face of a metal, it went from 0.8 to 1.9 N/m with the mesh and the thickness.", "The moments are sizes, for each element's outermost atoms, however deep those lie. Each is within a sphere whose radius is about 0.4 of its atom's shortest bond, so a change in that bond at the face changes the value by that alone.", "The cut breaks 8.3 Rh–Se (2.57 Å) bonds per nm², for the two new faces together.", "The slab is bare and stoichiometric. A learned potential (PET-OMat) chose its cut and starting positions, from which r²SCAN relaxed it. A reconstruction may have been missed, and no other thickness was tried.", "The remaining notes are on the crystal's structure and ground state.", "Without a U, r²SCAN can turn an insulating sulfide or selenide with moments into a metal, as r²SCAN did GaV₄S₈ in our tests, though most such metals had no gap in HSE06 either.", "r²SCAN can give a metal moments that are too large, or that the real one lacks, and can choose the wrong order."], "caution": "Some of these results are doubtful; see the notes after them.", "structure": {"cell": {"a": 12.884, "b": 3.685, "c": 6.503, "beta": 119.03}, "sites": [["Cr", "2a", 0, 0, 0], ["Rh", "4i", 0.2582, 0, 0.2723], ["Se", "4i", 0.1315, 0, 0.4614], ["Se", "4i", 0.3672, 0, 0.0299]], "relaxed_in": "r²SCAN", "starting_structure": "a calculated one from the Materials Project", "slab": {"atoms": 14, "thickness_A": 11.2, "surface_cell": {"a": 3.68, "b": 6.82, "gamma": 105.7}}}, "values": {"surface_energy_J_per_m2": 0.4, "work_function_eV": 4.93, "tensile_surface_stress_averaged_over_directions_N_per_m": 1.1, "outer_atoms_move_out_from_slab_middle_A": {"Se": -0.02}, "moment_within_spheres_of_topmost_atoms_μB": {"Cr": 3.19}, "their_moment_within_spheres_in_the_crystal_μB": {"Cr": 3.29}}, "ground_state": {"method": "r²SCAN", "program": "dft", "energy_above_hull_meV_per_atom": 42, "magnetic_order": "antiferromagnetic"}, "notes_on_the_results": {"notes": ["The atoms of so soft a crystal can stay where the learned potential left them, with forces under the limit, so the outer atoms' moves are unsure."]}, "run_times": {"this_property": ["The learned potential PET-OMat, first guess at the structure, which DFT may not use (14 atoms): 9 s on 4 vCPUs (AMD EPYC).", "The learned potential PET-OMat, screening and relaxations of candidate slabs, 3 runs (at most 96 atoms): from 49 s (1 face) to 4.9 min (16 faces) on 16 vCPUs, summing to 7.0 min.", "r²SCAN relaxation in a fixed cell, 3 runs (spin-polarised, cell with vacuum): from 73 s (14 atoms, 60 k-points, 5 steps) to 2.7 min (28 atoms, 30 k-points, 6 steps) on 16 vCPUs (AMD EPYC), summing to 5.6 min.", "r²SCAN single point, 6 runs (spin-polarised): from 75 s (14 atoms, 120 k-points, cell with vacuum) to 3.8 min (28 atoms, 480 k-points) on 16 vCPUs (AMD EPYC), summing to 14 min.", "Together these used 7.0 vCPU-hours.", "These runs were for 3 cuts of its faces together."]}}